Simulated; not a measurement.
{"formula": "Na3CoO3", "space_group": "P-1", "property": "phonon spectrum", "method": {"name": "harmonic phonons by finite displacements in r²SCAN+U", "program": "The DFT code for the forces and phonopy 4.13 for the interpolation, with our own scripts for the force constants and sums", "known_error": "In our tests of r²SCAN on magnetic insulators, mostly with a U, the highest optical frequency at Γ, without any longitudinal shift, was typically 1% from the measured one and at worst 35% (17 crystals), and the entropy, which lacks the spins' part, up to 22% too low (4)."}, "notes": ["The force constants are from frozen waves at 8 distinct wavevectors, on a superlattice that is at least 11 Å across.", "The LO–TO splitting is from Born charges and ε∞ found by perturbation theory with PBEsol+U, on the crystal as relaxed in PBEsol+U, with a U of 3.32 eV on Co, so the longitudinal modes and the highest frequency are less sure than the rest.", "The optical frequencies at Γ are without the shift of the longitudinal modes.", "The sums over the modes are given whether or not the crystal survives to each temperature, and leave out anharmonicity, thermal expansion and the spins' part.", "An instability between the calculated wavevectors could be missed, as could a weak one to a uniform strain.", "The Debye temperature is that of a Debye spectrum with the same mean frequency, and can lie far from the usual one, which rests on the sound waves.", "The dispersion's lines are in the reciprocal axes of the conventional cell, and run from Γ up to the wave that doubles the primitive cell. A point with * is interpolated, which is least sure for the lowest branches, and can make a real mode imaginary. At ζ = 0 the longitudinal modes have their shift for that direction.", "Wavevectors q are in the reciprocal axes of the conventional cell.", "The remaining notes are on the crystal's structure and ground state.", "In our tests on oxides, the gap in r²SCAN with a U missed measured ones by 0.5 eV on average, and was about as often too wide as too narrow.", "r²SCAN+U can choose the wrong magnetic order, or give one to a crystal that really has none."], "caution": "The crystal's structure or ground state is in some doubt; see the notes after the results.", "values": {"has_imaginary_modes": false, "highest_frequency_cm-1": 715, "optical_frequencies_at_gamma_cm-1": [114, 118, 132, 146, 146, 156, 156, 168, 182, 184, 189, 199, 205, 209, 221, 228, 235, 237, 251, 257, 269, 275, 282, 285, 299, 312, 314, 321, 344, 352, 366, 454, 471, 479, 526, 617, 644, 645, 672], "highest_longitudinal_frequency_at_gamma_cm-1": 713, "frequencies_at_zone_boundary_cm-1": {"q = (1/2, 0, 0)": [68, 73, 94, 98, 111, 114, 132, 132, 146, 148, 160, 165, 179, 195, 200, 203, 207, 208, 224, 232, 257, 258, 262, 269, 281, 290, 298, 304, 314, 314, 321, 341, 364, 385, 453, 475, 530, 533, 630, 631, 666, 667], "q = (0, 0, 1/2)": [71, 82, 100, 118, 127, 129, 136, 140, 147, 166, 173, 176, 183, 187, 189, 198, 203, 224, 228, 236, 242, 255, 258, 267, 270, 277, 288, 297, 316, 321, 324, 337, 352, 370, 459, 464, 521, 532, 634, 660, 663, 673], "q = (1/2, 0, 1/2)": [75, 95, 98, 113, 115, 131, 132, 149, 150, 172, 176, 178, 180, 187, 195, 204, 207, 218, 223, 226, 243, 245, 249, 256, 271, 272, 280, 288, 328, 330, 332, 337, 356, 369, 443, 492, 514, 548, 632, 640, 656, 679], "q = (0, 1/2, 0)": [78, 80, 103, 104, 106, 133, 133, 136, 139, 164, 165, 177, 186, 191, 198, 212, 214, 223, 225, 230, 242, 245, 266, 269, 273, 284, 289, 293, 296, 318, 333, 336, 356, 381, 453, 467, 503, 528, 627, 665, 668, 701], "q = (0, 1/2, 1/2)": [79, 90, 100, 104, 126, 127, 138, 143, 162, 163, 168, 169, 184, 192, 194, 198, 218, 224, 230, 236, 245, 253, 261, 262, 271, 274, 289, 291, 304, 310, 331, 337, 366, 376, 453, 464, 493, 530, 637, 639, 689, 713], "q = (1/2, 1/2, 1/2)": [84, 104, 107, 120, 128, 132, 133, 145, 154, 156, 162, 174, 176, 188, 195, 204, 209, 210, 225, 226, 233, 249, 259, 267, 271, 288, 290, 297, 306, 310, 323, 345, 361, 374, 445, 482, 501, 533, 631, 662, 678, 688], "q = (1/2, 1/2, 0)": [90, 102, 104, 113, 123, 124, 133, 134, 139, 155, 161, 166, 173, 185, 198, 200, 210, 218, 220, 239, 242, 244, 257, 262, 275, 275, 286, 292, 321, 321, 327, 344, 371, 378, 446, 484, 505, 537, 642, 643, 670, 682]}, "dispersion_cm-1": {"(ζ, 0, 0)": {"ζ = 0": [0, 0, 0, 114, 122, 132, 146, 148, 156, 156, 168, 182, 186, 190, 199, 206, 209, 221, 233, 235, 238, 251, 258, 269, 275, 283, 293, 299, 314, 315, 344, 352, 356, 366, 454, 476, 523, 526, 618, 644, 662, 672], "ζ = 1/4*": [42, 46, 71, 110, 116, 124, 128, 144, 150, 155, 165, 177, 183, 185, 198, 203, 207, 213, 226, 244, 252, 256, 260, 273, 276, 281, 296, 302, 311, 316, 331, 343, 365, 376, 453, 476, 526, 530, 621, 640, 663, 671], "ζ = 1/2": [68, 73, 94, 98, 111, 114, 132, 132, 146, 148, 160, 165, 179, 195, 200, 203, 207, 208, 224, 232, 257, 258, 262, 269, 281, 290, 298, 304, 314, 314, 321, 341, 364, 385, 453, 475, 530, 533, 630, 631, 666, 667]}, "(0, ζ, 0)": {"ζ = 0": [0, 0, 0, 114, 118, 132, 146, 156, 156, 163, 168, 182, 185, 189, 199, 205, 209, 221, 229, 235, 250, 251, 263, 269, 275, 284, 286, 299, 314, 315, 336, 344, 352, 373, 454, 471, 498, 526, 627, 644, 672, 689], "ζ = 1/4*": [44, 49, 86, 111, 122, 123, 139, 144, 154, 163, 167, 169, 186, 192, 196, 205, 213, 222, 226, 229, 247, 257, 267, 269, 273, 285, 289, 295, 300, 316, 336, 338, 354, 378, 453, 469, 500, 527, 627, 652, 673, 695], "ζ = 1/2": [78, 80, 103, 104, 106, 133, 133, 136, 139, 164, 165, 177, 186, 191, 198, 212, 214, 223, 225, 230, 242, 245, 266, 269, 273, 284, 289, 293, 296, 318, 333, 336, 356, 381, 453, 467, 503, 528, 627, 665, 668, 701]}, "(0, 0, ζ)": {"ζ = 0": [0, 0, 0, 114, 122, 132, 146, 146, 156, 156, 168, 182, 185, 189, 199, 208, 209, 221, 232, 235, 237, 251, 261, 269, 275, 283, 285, 299, 314, 318, 339, 344, 352, 367, 454, 471, 516, 526, 640, 644, 661, 672], "ζ = 1/4*": [43, 48, 79, 112, 127, 134, 143, 146, 150, 158, 166, 175, 185, 192, 194, 203, 206, 227, 231, 234, 237, 251, 262, 265, 273, 281, 289, 301, 309, 320, 334, 341, 352, 369, 457, 467, 518, 529, 635, 652, 663, 673], "ζ = 1/2": [71, 82, 100, 118, 127, 129, 136, 140, 147, 166, 173, 176, 183, 187, 189, 198, 203, 224, 228, 236, 242, 255, 258, 267, 270, 277, 288, 297, 316, 321, 324, 337, 352, 370, 459, 464, 521, 532, 634, 660, 663, 673]}}, "density_of_states": {"bin_width_cm-1": 40, "percent_of_modes": [0, 3, 7, 13, 13, 12, 12, 10, 7, 4, 0, 3, 4, 3, 0, 3, 5, 2]}, "mean_frequency_cm-1": 285, "mean_frequency_by_element_cm-1": {"Na": 203, "Co": 258, "O": 376}, "debye_temperature_of_the_mean_frequency_K": 547, "widest_gap_cm-1": 69, "branch_groups": [{"branches": 34, "range_cm-1": [0, 385], "kinetic_energy_percent": {"Na": 53, "O": 33, "Co": 14}}, {"branches": 4, "range_cm-1": [443, 548], "kinetic_energy_percent": {"O": 85, "Co": 13}}, {"branches": 4, "range_cm-1": [617, 715], "kinetic_energy_percent": {"O": 84, "Co": 15}}], "zero_point_energy_meV_per_atom": 53.0, "vibrational_free_energy_meV_per_atom": {"50 K": 53, "100 K": 51, "200 K": 40, "298 K": 20, "600 K": -80, "1000 K": -269}, "vibrational_entropy_J_per_K_mol_atoms": {"50 K": 1.3, "100 K": 5.8, "200 K": 15.5, "298 K": 23.3, "600 K": 39.0, "1000 K": 51.4}, "isochoric_heat_capacity_J_per_K_mol_atoms": {"50 K": 3.3, "100 K": 10.1, "200 K": 17.7, "298 K": 20.9, "600 K": 23.7, "1000 K": 24.5}, "isochoric_specific_heat_at_298_K_J_per_g_K": 0.83, "mean_on_site_force_constant_N_per_m": {"Na": 63, "Co": 339, "O": 163}, "rms_displacement_along_one_axis_at_298_K_Å": {"Na": 0.116, "Co": 0.085, "O": 0.104}, "rms_displacement_along_one_axis_at_0_K_Å": {"Na": 0.065, "Co": 0.042, "O": 0.062}, "rms_displacement_by_axis_at_298_K_Å": {"Na": {"a": 0.114, "b": 0.122, "c": 0.114}, "Co": {"a": 0.088, "b": 0.083, "c": 0.082}, "O": {"a": 0.104, "b": 0.105, "c": 0.1}}}, "structure": {"cell": {"a": 5.69, "b": 5.878, "c": 6.325, "alpha": 64.38, "beta": 89.37, "gamma": 85.55}, "sites": [["Na", "2i", 0.0632, 0.245, 0.2561], ["Na", "2i", 0.357, 0.7293, 0.0201], ["Na", "2i", 0.4385, 0.7315, 0.5549], ["Co", "2i", 0.1404, 0.3086, 0.6905], ["O", "2i", 0.1945, 0.5758, 0.374], ["O", "2i", 0.2421, 0.0292, 0.6554], ["O", "2i", 0.2534, 0.4069, 0.8999]], "relaxed_in": "r²SCAN+U (U = 2.3 eV on Co)", "starting_structure": "a measured one from the Crystallography Open Database"}, "ground_state": {"method": "r²SCAN+U", "program": "dft", "energy_above_hull_meV_per_atom": 0, "magnetic_order": "antiferromagnetic"}, "notes_on_the_results": {"notes": ["The zone's boundary is listed only where a wave doubles the cell. The softest mode there has 37% of its kinetic energy on Co, 34% on Na and 28% on O, and moves the atoms mostly along b. Na moves furthest.", "The forces are those of its calculated antiferromagnetic order at 0 K.", "The remaining notes are on the crystal's structure and ground state.", "Learned potentials relaxed some other structures of this formula and put them higher, and DFT didn't calculate them, so one may still be lower."]}, "run_times": {"this_property": ["r²SCAN+U single point, 190 runs (spin-polarised): from 26 s (28 atoms, 96 k-points) to 2.3 min (56 atoms, 48 k-points) on 16 vCPUs, summing to 3.2 h.", "PBEsol+U single point, 3 runs (28 atoms, spin-polarised): from 9 s (24 k-points) to 23 s (108 k-points) on 16 vCPUs (AMD EPYC), summing to 42 s.", "PBEsol+U search for the lowest filling of the orbitals (28 atoms, 8 k-points, spin-polarised, light settings): 19 s on 4 vCPUs (AMD EPYC).", "PBEsol+U relaxation (28 atoms, 24 k-points, spin-polarised, 5 steps): 19 s on 16 vCPUs (AMD EPYC).", "PBEsol+U single point with band energies, 2 runs (28 atoms, 108 k-points, spin-polarised): 28 s (bands at 52 k-points) and 60 s (bands at 126 k-points) on 16 vCPUs (AMD EPYC).", "PBEsol+U DFPT permittivity and Born charges with their ground state (28 atoms, 40 k-points, further k-points of its own for the field's response, spin-polarised): 95 s on 16 vCPUs (AMD EPYC).", "phonopy, phonon spectrum and thermal properties from given force constants (14 atoms): 6 s on 4 vCPUs (AMD EPYC).", "phonopy, phonon density of states from given force constants (14 atoms): 3 s on 4 vCPUs (AMD EPYC).", "phonopy, phonon dispersion from given force constants (14 atoms): 1 s on 4 vCPUs (AMD EPYC).", "Together these used 52 vCPU-hours."]}}